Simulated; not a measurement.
{"formula": "Ba4InTe5", "space_group": "I4", "property": "relaxed structure and formation energy", "method": {"name": "r²SCAN+rVV10", "program": "dft"}, "notes": ["A learned potential took the relaxation's first steps, and DFT finished it. No distortion of lower symmetry was looked for, except any that an order of spins or orbitals brings, so the crystal may be unstable against one.", "The values with spin–orbit coupling rest on a further run, with no atom moved and the spins started along c. All the others leave it out.", "The hull is built from a list of measured and predicted phases of these elements, in the same method. Most of those were relaxed by a learned potential and then loosely by DFT, which in a few left the potential's cell as it was.", "A label such as Te1 counts that element's sites, in the structure's order.", "The formation energy is relative to bcc Ba, fcc In and trigonal Te.", "Our list of phases has no other structure of this formula, so none was compared.", "Its gap is called direct or indirect in the zone of the magnetic cell, which is twice as large as the crystal's primitive cell and folds its bands.", "r²SCAN+rVV10 can choose the wrong magnetic order, or give one to a crystal that really has none."], "caution": "Some of these results are doubtful; see the notes after them.", "values": {"formation_energy_eV_per_atom": -1.682, "energy_above_hull_meV_per_atom": 96, "cohesive_energy_eV_per_atom": 4.09, "band_gap_eV": 0.24, "gap_is_direct": false, "least_direct_gap_eV": 0.36, "density_g_per_cm3": 5.23, "volume_Å3_per_atom": 41.31, "magnetic_order": "antiferromagnetic", "kind_of_order_is_decided_in_this_method": true, "net_moment_μB_per_formula_unit": 0.0, "formation_energy_with_spin_orbit_eV_per_atom": -1.677, "band_gap_with_spin_orbit_eV": 0.19, "dimensions_of_bonding": 3, "is_polar": true, "nearest_neighbours_Å": {"In–Te": 2.96, "Ba–Te": 3.45}, "neighbours": {"Ba": "6 Te at 3.45 to 3.57 Å [BaTe₆ octahedron, angles 84 to 93°]", "In": "5 Te (1 at 2.96 and 4 at 3.31 Å) [InTe₅ square pyramid]", "Te1": "1 In at 2.96 Å and 4 Ba at 3.45 Å", "Te2": "1 In at 3.31 Å and 5 Ba at 3.46 to 3.57 Å"}, "lowest_mixture_of_other_formulas": [{"formula": "BaTe", "space_group": "Fm-3m", "share_of_atoms": 0.8, "formation_energy_eV_per_atom": -2.114, "structure_is_from": "the Materials Project"}, {"formula": "InTe", "space_group": "R3m", "share_of_atoms": 0.2, "formation_energy_eV_per_atom": -0.439, "structure_is_by_analogy": true}], "energy_above_that_mixture_meV_per_atom": 96}, "structure": {"cell": {"a": 10.897, "c": 6.958}, "sites": [["Ba", "8c", 0.0974, 0.3, 0], ["In", "2a", 0, 0, 0.4606], ["Te", "2a", 0, 0, 0.0353], ["Te", "8c", 0.0958, 0.2869, 0.5004]], "relaxed_in": "r²SCAN+rVV10", "before_relaxation": {"source": "a calculated one from the Alexandria database", "space_group": "I4", "cell": {"a": 11.037, "c": 7.021}, "sites": [["Ba", "8c", 0.0984, 0.2999, 0], ["In", "2a", 0, 0, 0.4629], ["Te", "2a", 0, 0, 0.0303], ["Te", "8c", 0.0961, 0.2887, 0.5003]]}}, "notes_on_the_results": {"notes": ["Through its 6 Te, Ba shares edges with 9 Ba and 2 In, and corners with 5 Ba (Ba–Te–Ba 172 to 175°) and 2 In. Through its 5 Te, In shares edges with 8 Ba, and corners with 8 Ba.", "Spin–orbit coupling changes the gap by at most a third, and on average narrows the direct gaps by under a third of the least one, so the bands are taken not to be inverted by it. Its band edges weren't searched for again with spin–orbit coupling, so its gap with that may be too wide.", "In r²SCAN+rVV10, a gap as narrow as this crystal's is often half the real one, or less."], "on_the_method": {"known_error": "On compounds with a large volume per atom in our tests, it missed measured formation enthalpies by 0.06 eV per atom and volumes by 1.7% on average. Its competing phases and elements may have used any of our builds. Put on one zero, their energies agreed within 0.13 meV per atom in nine of ten, but about one magnetic run in fifty ended in another state."}}, "run_times": {"relaxation_and_ground_state": ["The learned potential PET-MAD, first guess at the structure, which DFT may not use (10 atoms): 10 s on 4 vCPUs (Intel Xeon).", "r²SCAN+rVV10 single point, 2 runs (10 atoms): 15 s (96 k-points, light settings) and 21 s (32 k-points, spin-polarised) on 4 vCPUs (AMD EPYC).", "r²SCAN+rVV10 single point, 6 runs (spin-polarised, light settings): from 9 s (10 atoms, 96 k-points) to 1.9 min (20 atoms, 96 k-points) on 16 vCPUs, summing to 3.9 min.", "r²SCAN+rVV10 relaxation, 5 runs (spin-polarised): from 16 s (10 atoms, 96 k-points, 5 steps) to 4.5 min (20 atoms, 36 k-points, 5 steps) on 16 vCPUs, summing to 7.7 min.", "r²SCAN+rVV10 single point with band energies, 3 runs (20 atoms, spin-polarised): from 44 s (18 k-points, bands at 16 k-points) to 2.6 min (60 k-points, bands at 114 k-points) on 16 vCPUs (AMD EPYC), summing to 5.5 min.", "r²SCAN+rVV10+SOC single point with band energies (20 atoms, 18 k-points, bands at 16 k-points): 83 s on 16 vCPUs (AMD EPYC).", "Together these used 5.0 vCPU-hours."]}}